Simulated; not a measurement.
{"formula": "ScMgAl2", "space_group": "P4/mmm", "property": "orbital make-up of the electronic states", "method": {"name": "r²SCAN, with Löwdin's projections of the states", "program": "our DFT code", "known_error": "In our tests on 61 crystals, our DFT code and VASP agreed within 0.05 eV on a centre and 1 point on a share nine times in ten, but another choice of orbitals often changes a share by 10 to 60% of itself, and typically moves a centre by 0.1 eV, or by 0.3 for an early metal's d and 0.7 for a metal's p."}, "notes": ["Our DFT code projects the states on free atoms' orbitals, made orthogonal by Löwdin's method, and our own script averages over energy, so counts and shares are approximate.", "A shell's centre is the mean energy of the middle 80% of its filled states, over all its element's atoms, and its marks are the means around their 10% and 90% points. Its count includes its share of the bonds, so a formally empty shell has one too.", "Energies are from the Fermi level, and states are counted down to −17 eV. A shell may have gaps between its marks, so its centre is a mean and needn't be a level. Weight in a distant band can pull a mark far out, and the centre too.", "Densities of states are of both spins, and are converged to about 5%, except beside narrow peaks and in dips. Those at the Fermi level are averaged over about 0.1 eV, so beside a steep edge they take in its tail.", "The rest of the states lies in shells that aren't named, such as most elements' outer s, or in no orbital, as between the atoms. Most metals' empty p shells aren't projected on, so their neighbours' counts and shares take in part of that weight.", "The d shell of Sc is wide enough to take in part of the neighbours' states, so its weight in the filled states and at the Fermi level can be too high."], "structure": {"cell": {"a": 4.224, "c": 4.172}, "sites": [["Sc", "1a", 0, 0, 0], ["Mg", "1c", 0.5, 0.5, 0], ["Al", "2e", 0, 0.5, 0.5]], "relaxed_in": "r²SCAN", "starting_structure": "a calculated one from the Alexandria database"}, "values": {"filled_shells": {"Sc 3d": {"electrons_per_atom": 2.2, "centre_eV": -1.56, "lower_mark_eV": -4.3, "upper_mark_eV": -0.3}, "Al 3p": {"electrons_per_atom": 2.6, "centre_eV": -2.69, "lower_mark_eV": -6.2, "upper_mark_eV": -0.7}}, "states_at_the_fermi_level_per_eV_per_atom": 0.3, "mean_states_per_eV_per_atom_in_ranges_from_the_fermi_level": {"−1.5 to 0 eV": 0.53, "−0.3 to 0 eV": 0.31, "0 to 0.3 eV": 0.31, "0 to 1.5 eV": 0.4}, "shares_at_the_fermi_level_percent": {"Sc 3d": 49, "Al 3p": 36, "the rest": 15}, "states_at_the_fermi_level_per_eV_per_atom_of_its_element": {"Sc 3d": 0.58, "Al 3p": 0.21}}, "ground_state": {"method": "r²SCAN", "program": "our DFT code", "energy_above_hull_meV_per_atom": 38, "magnetic_order": "none"}, "notes_on_the_results": {"notes": ["Within 1.5 eV of the Fermi level the density of states, per eV and atom and averaged over about 0.1 eV, is highest (0.78) at the upper end of that range. Within 1.5 eV of the Fermi level it is lowest (0.29) at −0.05 eV."]}, "run_times": {"this_property": ["Our DFT code, r²SCAN single point with density of states (4 atoms, 9×9×9 k-mesh, 16×16×16 k-mesh for the density of states): 13 s on 4 vCPUs (AMD EPYC)."]}}